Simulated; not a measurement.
{"formula": "YBi3V4O16", "space_group": "C222", "property": "spin–orbit splittings at the band edges", "method": {"name": "r²SCAN with spin–orbit coupling", "program": "dft", "known_error": "In our tests on 11 semiconductors with no atom heavier than tellurium, r²SCAN's split-off energies were typically 5% under the measured ones (in Carrier and Wei, arXiv:cond-mat/0403409), while its gaps are usually too narrow, and its spin splittings have had only one test against measurement (Sakano et al., arXiv:1205.3005)."}, "notes": ["The bands, and so the gap, were made self-consistent with spin–orbit coupling, with no atom moved.", "Coordinates of k are in the reciprocal axes of the conventional cell.", "The remaining notes are on the crystal's structure and ground state.", "With spin–orbit coupling a gap in r²SCAN is usually too narrow, so it needn't be nearer the real one than the gap without."], "structure": {"cell": {"a": 6.401, "b": 10.256, "c": 10.285}, "sites": [["Y", "2a", 0, 0, 0], ["Bi", "2c", 0.5, 0, 0.5], ["Bi", "4k", 0.25, 0.25, 0.2472], ["V", "2b", 0, 0.5, 0], ["V", "2d", 0, 0, 0.5], ["V", "4k", 0.25, 0.25, 0.7556], ["O", "8l", 0.0811, 0.1574, 0.8463], ["O", "8l", 0.0814, 0.3408, 0.6635], ["O", "8l", 0.17, 0.0911, 0.4093], ["O", "8l", 0.174, 0.4106, 0.0893]], "relaxed_in": "r²SCAN", "starting_structure": "a guess, made by putting other elements into another crystal's structure, and relaxing or resizing it with learned potentials"}, "values": {"r²SCAN_gap_without_the_coupling_eV": 3.04, "r²SCAN_gap_with_the_coupling_eV": 2.84, "valence_top_at": "near k = (0.6, 0, 0.5)", "conduction_bottom_at": "near k = (0.6, 0, 0.23)", "valence_spin_splitting_meV": 4, "conduction_spin_splitting_meV": 40}, "ground_state": {"method": "r²SCAN", "program": "dft", "energy_above_hull_meV_per_atom": 3, "magnetic_order": "none"}, "notes_on_the_results": {"notes": ["Without the coupling, neither edge is a threefold level that lies clear of the other bands, so no split-off energy is given.", "Spins at the valence edge: the band's two branches lie 4.2 meV apart. The edge is a valley away from the k-points at which time reversal makes them meet, so it has no linear coefficient.", "Spins at the conduction edge: the band's two branches lie 40 meV apart. The edge is a valley away from the k-points at which time reversal makes them meet, so it has no linear coefficient. Of such points the band comes nearest to the edge at the zone-boundary point k = (0.5, 0.5, 0), 30 meV higher, near which its branches part by 2αk, with α of 0.27 eV Å roughly along [1 0 0] and next to nothing across it.", "The remaining notes are on the crystal's structure and ground state.", "Without spin–orbit coupling, a wide gap in r²SCAN of an oxide of Bi is typically within about 10% of the measured edge of absorption."]}, "run_times": {"this_property": ["r²SCAN+SOC single point with band energies (24 atoms, 32 k-points, with a search for the band edges over many further k-points): 1.8 min on 16 vCPUs (AMD EPYC)."]}}